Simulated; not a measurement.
{"formula": "AlRhF6", "space_group": "R-3", "property": "relaxed structure and formation energy", "method": {"name": "r²SCAN", "program": "dft", "known_error": "On oxides and halides in our tests, it missed measured formation enthalpies by 0.07 eV per atom and volumes by 1% on average. Its competing phases and elements may have used any of our builds. Put on one zero, their energies agreed within 0.13 meV per atom in nine of ten, but about one magnetic run in fifty ended in another state."}, "notes": ["A learned potential took the relaxation's first steps, and DFT finished it. No distortion of lower symmetry was looked for, except any that an order of spins or orbitals brings, so the crystal may be unstable against one.", "The hull is built from a list of measured and predicted phases of these elements, in the same method. Most of those were relaxed by a learned potential and then loosely by DFT, which in a few left the potential's cell as it was.", "In our tests the cohesive energies of 22 transition metals missed by 0.4 eV per atom on average, and a compound carries its elements' errors in proportion.", "The formation energy is relative to fcc Al, fcc Rh and F₂ molecules.", "Our list of phases has no other structure of this formula, so none was compared.", "In our tests on compounds of Rh, Ir, Pd, Pt or Au with oxygen or a halogen, the gap in r²SCAN was typically 30 to 50% narrower than HSE06's, which may itself be too wide."], "structure": {"cell": {"a": 4.847, "c": 13.091}, "sites": [["Al", "3a", 0, 0, 0], ["Rh", "3b", 0, 0, 0.5], ["F", "18f", 0.0182, 0.3725, 0.7459]], "relaxed_in": "r²SCAN", "before_relaxation": {"source": "a calculated one from the Alexandria database", "space_group": "R-3", "cell": {"a": 4.981, "c": 13.227}, "sites": [["Al", "3a", 0, 0, 0], ["Rh", "3b", 0, 0, 0.5], ["F", "18f", 0.0181, 0.3816, 0.7458]]}}, "values": {"formation_energy_eV_per_atom": -2.801, "energy_above_hull_meV_per_atom": 40, "cohesive_energy_eV_per_atom": 4.59, "band_gap_eV": 2.49, "gap_is_direct": true, "least_direct_gap_eV": 2.49, "density_g_per_cm3": 4.56, "volume_Å3_per_atom": 11.1, "magnetic_order": "none", "dimensions_of_bonding": 3, "is_polar": false, "nearest_neighbours_Å": {"Al–F": 1.81, "Rh–F": 1.98}, "neighbours": {"Al": "6 F at 1.81 Å [AlF₆ octahedron]", "Rh": "6 F at 1.98 Å [RhF₆ octahedron]", "F": "1 Al at 1.81 Å and 1 Rh at 1.98 Å (Al–F–Rh 139°)"}, "shortest_distances_of_other_pairs_Å": {"Al–Rh": 3.55}, "lowest_mixture_of_other_formulas": [{"formula": "AlF3", "space_group": "R-3c", "share_of_atoms": 0.5, "formation_energy_eV_per_atom": -3.87, "structure_is_from": "the Materials Project"}, {"formula": "RhF3", "space_group": "R-3c", "share_of_atoms": 0.5, "formation_energy_eV_per_atom": -1.811, "structure_is_from": "the Materials Project"}], "energy_above_that_mixture_meV_per_atom": 40}, "notes_on_the_results": {"notes": ["Through its 6 F, Al shares corners with 6 Rh. Through its 6 F, Rh shares corners with 6 Al.", "No moments survive from a start with parallel spins.", "The band gap is direct, at the zone-boundary point k = (0, 0.5, 1). Here k is in the reciprocal axes of the conventional cell."]}, "run_times": {"relaxation_and_ground_state": ["The learned potential PET-MAD, first guess at the structure, which DFT may not use (8 atoms): 14 s on 4 vCPUs (AMD EPYC).", "r²SCAN single point, 2 runs (8 atoms): 8 s (100 k-points, spin-polarised) and 8 s (432 k-points) on 4 vCPUs (AMD EPYC).", "r²SCAN relaxation (8 atoms, 100 k-points, 5 steps): 8 s on 4 vCPUs (AMD EPYC).", "r²SCAN single point with band energies, 3 runs (8 atoms, 100 k-points): from 6 s (bands at 24 k-points) to 11 s (bands at 145 k-points) on 4 vCPUs (AMD EPYC), summing to 24 s.", "Together these used 4.1 vCPU-minutes."]}}